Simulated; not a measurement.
{"material": "amorphous Si₀.₆Zr₀.₄O₂ on GaAs", "family": "amorphous insulators on silicon, germanium and other cubic channels", "design": {"channel": "GaAs", "host": "Si", "guest": "Zr", "share": 0.4, "nitrogen": 0}, "what": "one periodic stack of amorphous Si₀.₆Zr₀.₄O₂ and GaAs(001), with two interfaces", "formula": "Ga48Zr18As40O102Si27", "method": "A stack is periodic, with two abrupt interfaces on GaAs(001), and has no native oxide, interlayer, hydrogen or fixed charge. Both of the channel's faces end in Ga. The insulator has just enough extra anions to take the electrons of the faces' cut bonds. The insulator was melted and quenched between the faces by the learned potential PET-MAD, with every mass set to 25 u, under restraints that keep the channel whole, its back bonds free of anions, the anions apart and the film unpolarised. Then r²SCAN relaxed it for up to about eight steps at one k-point, with the channel's inner planes held, and lined up the two sides by the potentials at their atoms. The insulator's edges are medians over 6 cells of the glass alone, which PET-MAD quenched and r²SCAN relaxed. They are from PBE0 with 1/ε∞ of exact exchange, in one snapshot of PET-MAD's zero-point and 300 K vibrations. The channel's edges are HSE06's at r²SCAN's lattice, with the valence edge raised as spin–orbit coupling raises r²SCAN's. The code is our DFT code, but for the channel's lattice and spin–orbit shift and the glass's ε∞, which are VASP's.", "check_against_measurements": {"summary": "This method failed its check, against internal photoemission from one group on 12 channels and photoemission from seven groups on silicon. Between channels, a change in the insulator's conduction edge over the channel's valence edge was 0.68 eV off (root mean square), where 0.5 was allowed and predicting no change gives 0.70. A change of insulator was 0.69 eV off for electrons, against 0.64, and 0.87 for holes, against 0.92. Without silica, both were about twice as far off as predicting no change. Against internal photoemission, the conduction edges of insulators other than silica lay 0.5 eV too low on silicon, on average, and 0.5 eV too high on germanium. Barriers for holes were 0.7 eV too high on average, and Al₂O₃'s and HfO₂'s on silicon 0.9 to 2.3 eV too high. Nine of the alloy channels weren't compared, SiGe among them. The channel's gap, which the barrier for electrons subtracts, is unchecked, as are the density, the permittivity and the bonds.", "properties": {}}, "caveats": ["The potential feels no long-range field, and it sets where the ions near the interface end up, and so the interface's dipole. Melting eight pairs again in r²SCAN moved their mean barriers by up to 0.7 eV, and the standard errors leave that out.", "A stack has a gap if r²SCAN gives it over 0.3 eV at its one k-point. The others are averaged in, and the mean is unsound if they are the majority.", "By our own rule, a cell is partly crystallised if its cations' strongest Bragg peak is over half a perfect crystal's. Glassy ones have 0.15 to 0.4 of it, and some lie between.", "The hybrid's gaps of these glasses can miss those of real films by about 2 eV either way. Silica's is 9.9 eV against a measured 8.9 (Afanas'ev and Stesmans, 2000)."], "this_stack": {"electron_barrier_ev": 2.922, "hole_barrier_ev": 3.594, "r2scan_gap_at_one_k_point_ev": 1.653}, "mean_of_all_stacks": {"electron_barrier_ev": 2.834, "hole_barrier_ev": 3.685, "percent_with_a_gap": 100.0}, "partly_crystallised": false, "strongest_bragg_peak_of_the_cations": 0.18, "mean_atom_of_the_channel_faces": {"bonds_to_insulator_anions": 1.938, "bonds_to_insulator_cations": 0.062, "bonds_along_the_face": 0.0, "share_with_under_four_bonds": 0.062}, "largest_force_left_ev_angstrom": 0.063, "quench_ps": 13.8, "structure_from_learned_potential": {"lattice_angstrom": [[11.336, 0.0, 0.0], [0.0, 11.336, 0.0], [0.0, 0.0, 32.795]], "sites_fractional": [["Ga", 0.0132, 0.0326, 0.4412], ["Ga", 0.2135, 0.2431, 0.4307], ["Ga", 0.0124, 0.5212, 0.4327], ["Ga", 0.2343, 0.7083, 0.4412], ["Ga", 0.4857, 0.0231, 0.4237], ["Ga", 0.7099, 0.2242, 0.4349], ["Ga", 0.5102, 0.5191, 0.4275], ["Ga", 0.7262, 0.7408, 0.4294], ["As", 0.1116, 0.381, 0.3868], ["As", 0.3582, 0.1416, 0.3837], ["As", 0.1251, 0.8729, 0.3999], ["As", 0.3638, 0.6217, 0.3883], ["As", 0.6226, 0.3729, 0.3899], ["As", 0.8651, 0.1219, 0.3932], ["As", 0.6121, 0.8793, 0.3888], ["As", 0.8725, 0.632, 0.3897], ["Ga", 0.9903, 0.2485, 0.3469], ["Ga", 0.244, 0.9932, 0.3478], ["Ga", 0.0033, 0.7567, 0.3489], ["Ga", 0.2447, 0.4939, 0.3448], ["Ga", 0.4985, 0.2524, 0.3441], ["Ga", 0.7485, 0.9988, 0.3465], ["Ga", 0.4931, 0.7483, 0.3457], ["Ga", 0.7544, 0.4999, 0.3467], ["As", 0.125, 0.125, 0.3025], ["As", 0.375, 0.375, 0.3025], ["As", 0.125, 0.625, 0.3025], ["As", 0.375, 0.875, 0.3025], ["As", 0.625, 0.125, 0.3025], ["As", 0.875, 0.375, 0.3025], ["As", 0.625, 0.625, 0.3025], ["As", 0.875, 0.875, 0.3025], ["Ga", 0.0, 0.0, 0.2593], ["Ga", 0.25, 0.25, 0.2593], ["Ga", 0.0, 0.5, 0.2593], ["Ga", 0.25, 0.75, 0.2593], ["Ga", 0.5, 0.0, 0.2593], ["Ga", 0.75, 0.25, 0.2593], ["Ga", 0.5, 0.5, 0.2593], ["Ga", 0.75, 0.75, 0.2593], ["As", 0.125, 0.375, 0.216], ["As", 0.375, 0.125, 0.216], ["As", 0.125, 0.875, 0.216], ["As", 0.375, 0.625, 0.216], ["As", 0.625, 0.375, 0.216], ["As", 0.875, 0.125, 0.216], ["As", 0.625, 0.875, 0.216], ["As", 0.875, 0.625, 0.216], ["Ga", 0.0, 0.25, 0.1728], ["Ga", 0.25, 0.0, 0.1728], ["Ga", 0.0, 0.75, 0.1728], ["Ga", 0.25, 0.5, 0.1728], ["Ga", 0.5, 0.25, 0.1728], ["Ga", 0.75, 0.0, 0.1728], ["Ga", 0.5, 0.75, 0.1728], ["Ga", 0.75, 0.5, 0.1728], ["As", 0.125, 0.125, 0.1296], ["As", 0.375, 0.375, 0.1296], ["As", 0.125, 0.625, 0.1296], ["As", 0.375, 0.875, 0.1296], ["As", 0.625, 0.125, 0.1296], ["As", 0.875, 0.375, 0.1296], ["As", 0.625, 0.625, 0.1296], ["As", 0.875, 0.875, 0.1296], ["Ga", 0.0026, 0.9961, 0.0893], ["Ga", 0.2557, 0.2461, 0.0835], ["Ga", 0.0008, 0.5031, 0.0853], ["Ga", 0.2499, 0.7519, 0.0879], ["Ga", 0.5036, 0.0024, 0.0804], ["Ga", 0.7444, 0.2541, 0.0874], ["Ga", 0.5007, 0.5001, 0.092], ["Ga", 0.7519, 0.7525, 0.0837], ["As", 0.1346, 0.3849, 0.0413], ["As", 0.3774, 0.13, 0.0325], ["As", 0.1183, 0.8681, 0.0459], ["As", 0.3997, 0.6382, 0.0505], ["As", 0.6088, 0.3784, 0.048], ["As", 0.8796, 0.1267, 0.0495], ["As", 0.6454, 0.8848, 0.0345], ["As", 0.8823, 0.6314, 0.0405], ["Ga", 0.0317, 0.218, 0.0102], ["Ga", 0.2235, 0.9998, 0.0006], ["Ga", 0.9812, 0.7821, 0.9931], ["Ga", 0.2872, 0.5137, 0.0087], ["Ga", 0.4799, 0.3041, 0.9916], ["Ga", 0.8004, 0.0089, 0.9937], ["Ga", 0.5348, 0.7294, 0.9988], ["Ga", 0.7502, 0.4897, 0.0092], ["O", 0.7704, 0.1313, 0.9601], ["O", 0.5531, 0.5443, 0.5678], ["Si", 0.9226, 0.6147, 0.7264], ["Si", 0.3759, 0.3768, 0.4983], ["Si", 0.3201, 0.7384, 0.615], ["O", 0.5889, 0.128, 0.4598], ["O", 0.4804, 0.4713, 0.4828], ["Si", 0.3375, 0.5822, 0.6885], ["O", 0.1986, 0.0833, 0.9047], ["Si", 0.645, 0.8322, 0.709], ["O", 0.8427, 0.5774, 0.9249], ["O", 0.3651, 0.696, 0.6601], ["O", 0.1159, 0.6073, 0.4651], ["Zr", 0.0141, 0.7641, 0.5838], ["O", 0.2499, 0.621, 0.9671], ["O", 0.983, 0.6671, 0.8653], ["O", 0.5071, 0.4145, 0.6257], ["O", 0.5331, 0.0681, 0.8213], ["Si", 0.1914, 0.1702, 0.7987], ["O", 0.0041, 0.3575, 0.6233], ["Si", 0.543, 0.0947, 0.8699], ["O", 0.6289, 0.4179, 0.8638], ["Si", 0.8016, 0.2368, 0.786], ["O", 0.0171, 0.5109, 0.7322], ["Si", 0.2878, 0.1805, 0.8863], ["Zr", 0.548, 0.5621, 0.852], ["O", 0.54, 0.5491, 0.791], ["O", 0.938, 0.0793, 0.8873], ["O", 0.5344, 0.8781, 0.6827], ["O", 0.2394, 0.6014, 0.7246], ["O", 0.9484, 0.1064, 0.5685], ["O", 0.2302, 0.3022, 0.6115], ["O", 0.166, 0.2969, 0.7782], ["O", 0.2202, 0.8783, 0.9599], ["O", 0.0211, 0.7151, 0.9447], ["O", 0.7924, 0.3181, 0.9104], ["O", 0.9158, 0.0102, 0.4879], ["Si", 0.8396, 0.8971, 0.5069], ["O", 0.7997, 0.8085, 0.4721], ["Si", 0.4116, 0.8261, 0.8064], ["O", 0.6019, 0.7245, 0.7394], ["O", 0.4566, 0.5562, 0.7148], ["O", 0.7655, 0.2723, 0.4867], ["Si", 0.741, 0.2697, 0.9539], ["O", 0.5135, 0.778, 0.8357], ["O", 0.3854, 0.5245, 0.8762], ["Si", 0.8351, 0.3981, 0.4999], ["O", 0.7095, 0.175, 0.5793], ["O", 0.8541, 0.6329, 0.7688], ["Zr", 0.9385, 0.0091, 0.8306], ["O", 0.034, 0.5799, 0.5648], ["O", 0.0671, 0.9547, 0.707], ["O", 0.6741, 0.2371, 0.7636], ["O", 0.508, 0.0485, 0.5369], ["Si", 0.2909, 0.7541, 0.9491], ["O", 0.2912, 0.8557, 0.8288], ["O", 0.438, 0.923, 0.7712], ["O", 0.9886, 0.7387, 0.7159], ["O", 0.1158, 0.1442, 0.4566], ["O", 0.2944, 0.6172, 0.5878], ["Zr", 0.5518, 0.8982, 0.562], ["O", 0.7487, 0.7923, 0.929], ["O", 0.7505, 0.5076, 0.5115], ["O", 0.4249, 0.1422, 0.8926], ["O", 0.2906, 0.4803, 0.6597], ["O", 0.8127, 0.3539, 0.9868], ["Si", 0.3615, 0.0158, 0.743], ["O", 0.802, 0.8799, 0.8428], ["O", 0.7181, 0.6666, 0.8408], ["Si", 0.0473, 0.851, 0.7398], ["O", 0.4291, 0.7713, 0.9597], ["O", 0.3208, 0.0406, 0.6309], ["Zr", 0.1626, 0.7614, 0.8541], ["Zr", 0.6003, 0.5985, 0.5127], ["O", 0.3683, 0.4158, 0.9725], ["Si", 0.7196, 0.3097, 0.8683], ["Si", 0.9828, 0.6121, 0.913], ["Zr", 0.1773, 0.9666, 0.6561], ["O", 0.4173, 0.8211, 0.5926], ["O", 0.0719, 0.1303, 0.635], ["O", 0.4741, 0.0952, 0.7262], ["Si", 0.9559, 0.0598, 0.6146], ["O", 0.6472, 0.6112, 0.6395], ["O", 0.2859, 0.3565, 0.4619], ["Zr", 0.2018, 0.6191, 0.5274], ["O", 0.907, 0.8261, 0.543], ["Si", 0.5075, 0.6276, 0.7531], ["Zr", 0.0514, 0.0037, 0.9213], ["Zr", 0.4716, 0.0276, 0.662], ["Zr", 0.8658, 0.7207, 0.8198], ["O", 0.088, 0.5144, 0.9114], ["Si", 0.7752, 0.661, 0.6547], ["O", 0.2721, 0.1918, 0.8378], ["O", 0.5987, 0.2906, 0.9556], ["O", 0.738, 0.9779, 0.5302], ["O", 0.6644, 0.6154, 0.9788], ["O", 0.0695, 0.1032, 0.8089], ["Zr", 0.0534, 0.3446, 0.7367], ["O", 0.8944, 0.3483, 0.5419], ["O", 0.3168, 0.6902, 0.4894], ["O", 0.6142, 0.633, 0.449], ["O", 0.1762, 0.6438, 0.806], ["O", 0.9056, 0.2761, 0.756], ["O", 0.2611, 0.3083, 0.9065], ["Zr", 0.3443, 0.4362, 0.6039], ["O", 0.8063, 0.3101, 0.8286], ["O", 0.3123, 0.44, 0.5376], ["Si", 0.4791, 0.1192, 0.496], ["O", 0.8296, 0.0764, 0.6372], ["O", 0.6212, 0.9754, 0.6119], ["Zr", 0.9129, 0.4667, 0.59], ["O", 0.2595, 0.7236, 0.9016], ["O", 0.9253, 0.4263, 0.4648], ["O", 0.8749, 0.6591, 0.6177], ["O", 0.3934, 0.0335, 0.4699], ["O", 0.6046, 0.6477, 0.9047], ["O", 0.0597, 0.8964, 0.8695], ["O", 0.0081, 0.927, 0.6188], ["O", 0.5827, 0.9728, 0.8915], ["O", 0.6037, 0.1502, 0.6553], ["Zr", 0.268, 0.4781, 0.9158], ["O", 0.9772, 0.8637, 0.7847], ["O", 0.127, 0.2864, 0.6865], ["Si", 0.6149, 0.498, 0.61], ["O", 0.1038, 0.1033, 0.9795], ["O", 0.6049, 0.7639, 0.529], ["Si", 0.2346, 0.6845, 0.7639], ["O", 0.3118, 0.9634, 0.701], ["O", 0.8059, 0.0944, 0.7981], ["O", 0.4407, 0.2519, 0.5093], ["O", 0.1947, 0.8063, 0.6259], ["O", 0.928, 0.9264, 0.9716], ["Si", 0.7213, 0.6533, 0.9338], ["Si", 0.1137, 0.2748, 0.638], ["O", 0.7434, 0.4397, 0.6033], ["O", 0.8334, 0.577, 0.6898], ["O", 0.6484, 0.1883, 0.8727], ["O", 0.2654, 0.0878, 0.7674], ["Si", 0.6933, 0.1005, 0.6215], ["O", 0.1472, 0.7718, 0.5456], ["O", 0.7474, 0.7856, 0.6777], ["Zr", 0.6165, 0.0731, 0.7684], ["Zr", 0.6591, 0.8247, 0.8757], ["Zr", 0.8151, 0.1448, 0.5337], ["O", 0.1828, 0.8117, 0.7521], ["O", 0.3836, 0.7076, 0.7735], ["O", 0.6898, 0.9369, 0.7387]]}, "structure_after_r2scan": {"lattice_angstrom": [[11.336, 0.0, 0.0], [0.0, 11.336, 0.0], [0.0, 0.0, 32.795]], "sites_fractional": [["Ga", 0.0139, 0.0307, 0.4402], ["Ga", 0.2189, 0.238, 0.4294], ["Ga", 0.0138, 0.5149, 0.4313], ["Ga", 0.2309, 0.7053, 0.4404], ["Ga", 0.4858, 0.02, 0.4233], ["Ga", 0.7094, 0.221, 0.4341], ["Ga", 0.5109, 0.5165, 0.4275], ["Ga", 0.7286, 0.7353, 0.4285], ["As", 0.1157, 0.3778, 0.3861], ["As", 0.3597, 0.1367, 0.3826], ["As", 0.1234, 0.8704, 0.3995], ["As", 0.3649, 0.6212, 0.3885], ["As", 0.6223, 0.3708, 0.3895], ["As", 0.8651, 0.121, 0.3929], ["As", 0.6131, 0.8764, 0.3894], ["As", 0.8741, 0.6278, 0.3889], ["Ga", 0.9904, 0.2478, 0.3468], ["Ga", 0.242, 0.9902, 0.3474], ["Ga", 0.0026, 0.7551, 0.3483], ["Ga", 0.2462, 0.4943, 0.3446], ["Ga", 0.4984, 0.2516, 0.3439], ["Ga", 0.7479, 0.9977, 0.3466], ["Ga", 0.4932, 0.7476, 0.3457], ["Ga", 0.7531, 0.4981, 0.3464], ["As", 0.125, 0.125, 0.3025], ["As", 0.375, 0.375, 0.3025], ["As", 0.125, 0.625, 0.3025], ["As", 0.375, 0.875, 0.3025], ["As", 0.625, 0.125, 0.3025], ["As", 0.875, 0.375, 0.3025], ["As", 0.625, 0.625, 0.3025], ["As", 0.875, 0.875, 0.3025], ["Ga", 0.0, 0.0, 0.2593], ["Ga", 0.25, 0.25, 0.2593], ["Ga", 0.0, 0.5, 0.2593], ["Ga", 0.25, 0.75, 0.2593], ["Ga", 0.5, 0.0, 0.2593], ["Ga", 0.75, 0.25, 0.2593], ["Ga", 0.5, 0.5, 0.2593], ["Ga", 0.75, 0.75, 0.2593], ["As", 0.125, 0.375, 0.216], ["As", 0.375, 0.125, 0.216], ["As", 0.125, 0.875, 0.216], ["As", 0.375, 0.625, 0.216], ["As", 0.625, 0.375, 0.216], ["As", 0.875, 0.125, 0.216], ["As", 0.625, 0.875, 0.216], ["As", 0.875, 0.625, 0.216], ["Ga", 0.0, 0.25, 0.1728], ["Ga", 0.25, 0.0, 0.1728], ["Ga", 0.0, 0.75, 0.1728], ["Ga", 0.25, 0.5, 0.1728], ["Ga", 0.5, 0.25, 0.1728], ["Ga", 0.75, 0.0, 0.1728], ["Ga", 0.5, 0.75, 0.1728], ["Ga", 0.75, 0.5, 0.1728], ["As", 0.125, 0.125, 0.1296], ["As", 0.375, 0.375, 0.1296], ["As", 0.125, 0.625, 0.1296], ["As", 0.375, 0.875, 0.1296], ["As", 0.625, 0.125, 0.1296], ["As", 0.875, 0.375, 0.1296], ["As", 0.625, 0.625, 0.1296], ["As", 0.875, 0.875, 0.1296], ["Ga", 0.0041, 0.9945, 0.0888], ["Ga", 0.2571, 0.2446, 0.0833], ["Ga", 0.0027, 0.5006, 0.085], ["Ga", 0.2515, 0.7504, 0.0876], ["Ga", 0.5049, 0.0008, 0.0801], ["Ga", 0.7472, 0.251, 0.0871], ["Ga", 0.5026, 0.4984, 0.0914], ["Ga", 0.7527, 0.7511, 0.0835], ["As", 0.1357, 0.3813, 0.0399], ["As", 0.3795, 0.1279, 0.0319], ["As", 0.1189, 0.8646, 0.0449], ["As", 0.4015, 0.6374, 0.0497], ["As", 0.6106, 0.3736, 0.0474], ["As", 0.8813, 0.1234, 0.048], ["As", 0.647, 0.8821, 0.0336], ["As", 0.8836, 0.6284, 0.04], ["Ga", 0.0359, 0.212, 0.009], ["Ga", 0.227, 0.9948, 0.9999], ["Ga", 0.9843, 0.7765, 0.992], ["Ga", 0.2902, 0.5095, 0.0085], ["Ga", 0.4837, 0.2997, 0.9905], ["Ga", 0.8039, 0.0039, 0.992], ["Ga", 0.5372, 0.7254, 0.9977], ["Ga", 0.7524, 0.4848, 0.009], ["O", 0.7731, 0.1267, 0.9588], ["O", 0.5601, 0.5233, 0.5655], ["Si", 0.9294, 0.5995, 0.7246], ["Si", 0.3834, 0.3711, 0.497], ["Si", 0.329, 0.7268, 0.6139], ["O", 0.5891, 0.1236, 0.4587], ["O", 0.489, 0.4654, 0.4827], ["Si", 0.3428, 0.5675, 0.6865], ["O", 0.2049, 0.0747, 0.9039], ["Si", 0.6483, 0.8154, 0.7064], ["O", 0.8479, 0.57, 0.9247], ["O", 0.3748, 0.6808, 0.6584], ["O", 0.1164, 0.6008, 0.4638], ["Zr", 0.0165, 0.7514, 0.5823], ["O", 0.2544, 0.6157, 0.9662], ["O", 0.9886, 0.6559, 0.8646], ["O", 0.5106, 0.3939, 0.6233], ["O", 0.5376, 0.0526, 0.8182], ["Si", 0.1967, 0.158, 0.7968], ["O", 0.0083, 0.3445, 0.6202], ["Si", 0.5477, 0.0821, 0.8667], ["O", 0.6345, 0.4054, 0.8606], ["Si", 0.8086, 0.2215, 0.784], ["O", 0.0256, 0.4962, 0.7288], ["Si", 0.2926, 0.1723, 0.8849], ["Zr", 0.5525, 0.5498, 0.8504], ["O", 0.5457, 0.534, 0.7893], ["O", 0.9458, 0.067, 0.8858], ["O", 0.5382, 0.8644, 0.6806], ["O", 0.244, 0.5887, 0.7221], ["O", 0.9511, 0.0899, 0.5665], ["O", 0.2337, 0.2898, 0.6075], ["O", 0.1736, 0.2824, 0.7741], ["O", 0.2226, 0.8712, 0.9587], ["O", 0.0241, 0.7111, 0.9431], ["O", 0.7952, 0.3078, 0.9081], ["O", 0.9156, 0.0026, 0.4867], ["Si", 0.8421, 0.8877, 0.506], ["O", 0.8053, 0.7966, 0.4716], ["Si", 0.4169, 0.8095, 0.8044], ["O", 0.6048, 0.7075, 0.7366], ["O", 0.4597, 0.5376, 0.7134], ["O", 0.7643, 0.2669, 0.4862], ["Si", 0.743, 0.2649, 0.9522], ["O", 0.5192, 0.7626, 0.8336], ["O", 0.3907, 0.5158, 0.8753], ["Si", 0.8447, 0.3861, 0.4982], ["O", 0.7159, 0.1617, 0.578], ["O", 0.8636, 0.6151, 0.7676], ["Zr", 0.9462, 0.9955, 0.8296], ["O", 0.0388, 0.5678, 0.562], ["O", 0.0715, 0.9413, 0.7055], ["O", 0.6808, 0.2215, 0.7616], ["O", 0.5123, 0.0393, 0.5357], ["Si", 0.2945, 0.7477, 0.9479], ["O", 0.2962, 0.8397, 0.8265], ["O", 0.4442, 0.9049, 0.7689], ["O", 0.9938, 0.7243, 0.7139], ["O", 0.1168, 0.1423, 0.455], ["O", 0.3015, 0.6075, 0.586], ["Zr", 0.5599, 0.8891, 0.5605], ["O", 0.7518, 0.7843, 0.9276], ["O", 0.7722, 0.5013, 0.5138], ["O", 0.4298, 0.1311, 0.8888], ["O", 0.2954, 0.4675, 0.6568], ["O", 0.8132, 0.3516, 0.9844], ["Si", 0.3683, 0.0006, 0.742], ["O", 0.8102, 0.866, 0.8411], ["O", 0.7237, 0.6548, 0.8386], ["Si", 0.0525, 0.8366, 0.7381], ["O", 0.4334, 0.7657, 0.9577], ["O", 0.3261, 0.0302, 0.6302], ["Zr", 0.167, 0.7482, 0.8527], ["Zr", 0.6166, 0.5865, 0.5125], ["O", 0.3715, 0.412, 0.972], ["Si", 0.725, 0.2971, 0.8657], ["Si", 0.9878, 0.6039, 0.9127], ["Zr", 0.1829, 0.9539, 0.6547], ["O", 0.4255, 0.8109, 0.5917], ["O", 0.0772, 0.1175, 0.632], ["O", 0.4812, 0.0794, 0.7249], ["Si", 0.9611, 0.0455, 0.6127], ["O", 0.652, 0.587, 0.6381], ["O", 0.3007, 0.35, 0.4585], ["Zr", 0.2064, 0.6101, 0.5262], ["O", 0.9096, 0.8173, 0.5423], ["Si", 0.5115, 0.6105, 0.7511], ["Zr", 0.0587, 0.9926, 0.9207], ["Zr", 0.4771, 0.0159, 0.6612], ["Zr", 0.8723, 0.7055, 0.8181], ["O", 0.0928, 0.5059, 0.912], ["Si", 0.7782, 0.6413, 0.6529], ["O", 0.27, 0.1877, 0.8369], ["O", 0.6004, 0.2857, 0.9534], ["O", 0.7386, 0.9666, 0.5287], ["O", 0.6667, 0.6107, 0.978], ["O", 0.0746, 0.0903, 0.8058], ["Zr", 0.059, 0.3292, 0.7334], ["O", 0.9074, 0.3308, 0.5387], ["O", 0.3155, 0.6868, 0.488], ["O", 0.6209, 0.6247, 0.4491], ["O", 0.1785, 0.6306, 0.8038], ["O", 0.9118, 0.2602, 0.7533], ["O", 0.2703, 0.2997, 0.9062], ["Zr", 0.3493, 0.4232, 0.6013], ["O", 0.8134, 0.2959, 0.8264], ["O", 0.3139, 0.4336, 0.535], ["Si", 0.4808, 0.1139, 0.4958], ["O", 0.8363, 0.0637, 0.6363], ["O", 0.63, 0.9622, 0.6105], ["Zr", 0.9168, 0.4535, 0.5866], ["O", 0.2643, 0.7157, 0.9003], ["O", 0.9264, 0.4109, 0.4603], ["O", 0.8759, 0.6403, 0.6153], ["O", 0.3923, 0.0323, 0.4694], ["O", 0.6122, 0.6362, 0.9027], ["O", 0.0675, 0.8855, 0.8678], ["O", 0.014, 0.9133, 0.6174], ["O", 0.5881, 0.9608, 0.8886], ["O", 0.6098, 0.1374, 0.6539], ["Zr", 0.2741, 0.4698, 0.9158], ["O", 0.9834, 0.8485, 0.7829], ["O", 0.1338, 0.2719, 0.6831], ["Si", 0.6203, 0.4754, 0.6079], ["O", 0.1077, 0.0972, 0.9783], ["O", 0.6154, 0.7494, 0.5303], ["Si", 0.2388, 0.6702, 0.7619], ["O", 0.3166, 0.9506, 0.6999], ["O", 0.8135, 0.0793, 0.7959], ["O", 0.4458, 0.2467, 0.5103], ["O", 0.2042, 0.7945, 0.6255], ["O", 0.932, 0.9213, 0.9701], ["Si", 0.7257, 0.6449, 0.9333], ["Si", 0.1182, 0.2617, 0.6346], ["O", 0.7489, 0.4175, 0.6006], ["O", 0.8391, 0.5615, 0.6884], ["O", 0.6532, 0.1758, 0.8686], ["O", 0.2763, 0.0737, 0.7678], ["Si", 0.7003, 0.0877, 0.6203], ["O", 0.1497, 0.7622, 0.5454], ["O", 0.7483, 0.7674, 0.6745], ["Zr", 0.6253, 0.0574, 0.7661], ["Zr", 0.6655, 0.8127, 0.8737], ["Zr", 0.8198, 0.1348, 0.5319], ["O", 0.1887, 0.7976, 0.7498], ["O", 0.3881, 0.6908, 0.7717], ["O", 0.696, 0.9192, 0.7362]]}, "definitions": "The barrier for holes is the channel's valence edge less the insulator's, and that for electrons is the insulator's conduction edge less the channel's. By our own rule, the glass's valence edge passes over one filled level for every 20 anions, which in oxides usually puts it 0.2 to 0.7 eV under the highest, and with nitrogen can put it further. Its conduction edge passes over up to as many empty levels that are spread over fewer than ten atoms.", "run_times": ["r²SCAN and HSE06 on the channel's crystal in our DFT code (8 atoms): 46 s on 16 vCPUs (Intel Xeon).", "melt, quench and vibrations of the glass with PET-MAD, 6 runs (105 atoms): 914 to 1,838 s each on 4 vCPUs (AMD EPYC, Intel Xeon).", "r²SCAN relaxation of the glass in our DFT code, 6 runs (105 atoms): 167 to 313 s each on 16 vCPUs (AMD EPYC).", "levels of the glass in our DFT code, once with HSE06 and twice with dielectric-dependent PBE0, 6 runs (105 atoms): 193 to 270 s each on 16 vCPUs (AMD EPYC).", "melt and quench of the insulator on the channel with PET-MAD, 10 runs (235 atoms): 821 to 1,258 s each on 16 vCPUs (AMD EPYC).", "r²SCAN relaxation of the stack in our DFT code, 10 runs (235 atoms): 200 to 615 s each on 16 vCPUs (AMD EPYC, Intel Xeon)."]}